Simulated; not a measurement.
{"series": "β-Hydride elimination from NMe2 in M(MeCp)(NMe2)3, in the gas", "what_changes": "the central atom, M", "about": "These values are gathered from the members' own records, and the series may have further members that aren't given here. A pair of members is compared in the methods that have both. The methods disagree on it if two put it in opposite orders, each by more than any stated margin, and it's otherwise too close to tell if one is within that margin. Signs are counted likewise. A percentage is null where the mean size is within the margin. Agreement between methods doesn't show that they're right.", "quantities": [{"quantity": "the reaction's enthalpy at 298 K, in kJ/mol", "methods_and_checks": ["Single points, in Gaussian bases, on PBE0-D3(BJ) structures, with shared vibrational and spin–orbit terms. CCSD(T) is in a triple-zeta basis, with MP2's correction to quadruple zeta. A member may never have been made. The check that follows covers only the members that are marked as within it. On 16 measured enthalpies of reductive elimination (of H2, CH4, SiH4 or a halogen, mostly from groups 13 and 14), ωB97M-V is off by a mean of 11 kJ/mol (3.7%), and passes the marks that were set beforehand."], "members": [{"member": "Ti(MeCp)(NMe2)3", "ωB97M-V": 161.2, "PBE0-D3(BJ)": 177.8, "r²SCAN-D4": 178.2, "ωB97M(2)": 173.2, "CCSD(T)": 171.1}, {"member": "Zr(MeCp)(NMe2)3", "ωB97M-V": 175.6, "PBE0-D3(BJ)": 187.9, "r²SCAN-D4": 183.3, "ωB97M(2)": 179.0, "CCSD(T)": 176.8}, {"member": "Hf(MeCp)(NMe2)3", "ωB97M-V": 177.4, "PBE0-D3(BJ)": 188.2, "r²SCAN-D4": 183.8, "ωB97M(2)": 181.5, "CCSD(T)": 181.0}], "agreement": {"margin": 4.0, "all methods": {"on_each_member's_sign": {"agree": 3, "disagree": 0}, "on_each_pair's_order": {"agree": 2, "disagree": 0, "too_close_to_tell": 1}}, "PBE0-D3(BJ) against ωB97M-V": {"on_each_member's_sign": {"agree": 3, "disagree": 0}, "on_each_pair's_order": {"agree": 2, "disagree": 0, "too_close_to_tell": 1}, "mean_difference": 13.2, "mean_absolute_difference_as_percent_of_the_mean_size": 7.7, "mean_absolute_difference_in_changes_between_members_as_percent_of_their_mean_size": 35.8}, "r²SCAN-D4 against ωB97M-V": {"on_each_member's_sign": {"agree": 3, "disagree": 0}, "on_each_pair's_order": {"agree": 2, "disagree": 0, "too_close_to_tell": 1}, "mean_difference": 10.4, "mean_absolute_difference_as_percent_of_the_mean_size": 6.0, "mean_absolute_difference_in_changes_between_members_as_percent_of_their_mean_size": 65.4}, "ωB97M(2) against ωB97M-V": {"on_each_member's_sign": {"agree": 3, "disagree": 0}, "on_each_pair's_order": {"agree": 2, "disagree": 0, "too_close_to_tell": 1}, "mean_difference": 6.5, "mean_absolute_difference_as_percent_of_the_mean_size": 3.8, "mean_absolute_difference_in_changes_between_members_as_percent_of_their_mean_size": 53.1}, "CCSD(T) against ωB97M-V": {"on_each_member's_sign": {"agree": 3, "disagree": 0}, "on_each_pair's_order": {"agree": 2, "disagree": 0, "too_close_to_tell": 1}, "mean_difference": 4.9, "mean_absolute_difference_as_percent_of_the_mean_size": 2.9, "mean_absolute_difference_in_changes_between_members_as_percent_of_their_mean_size": 53.7}}}, {"quantity": "the saddle point's enthalpy over the separate reactants at 298 K, in kJ/mol", "methods_and_checks": ["Single points, in Gaussian bases, on PBE0-D3(BJ) structures, with shared vibrational and spin–orbit terms. CCSD(T) is in a triple-zeta basis, with MP2's correction to quadruple zeta. A member may never have been made. The check that follows covers only the members that are marked as within it. A check on 9 measured activation energies (of β-hydride elimination from alkyls of B, Al and Ga, and of the decay of SiH4, Si2H6 and GeH4) missed its marks, as only 5 gave a saddle in PBE0. With ωB97M-V added for such saddles, 9 of the same cases give one, and ωB97M-V is off by a mean of 10 kJ/mol (6.3%), and most on Si2H6, whose saddle lies under its products. Its changes between like molecules are 83% off, and too few are clear for a verdict."], "members": [{"member": "Ti(MeCp)(NMe2)3", "ωB97M-V": 208.6, "PBE0-D3(BJ)": 211.0, "r²SCAN-D4": 205.5, "ωB97M(2)": 212.3, "CCSD(T)": 210.6}, {"member": "Zr(MeCp)(NMe2)3", "note": "In enthalpy the saddle lies below the separate products, so parting those takes more than this barrier.", "ωB97M-V": 174.4, "PBE0-D3(BJ)": 190.2, "r²SCAN-D4": 181.3, "ωB97M(2)": 177.1, "CCSD(T)": 174.0}, {"member": "Hf(MeCp)(NMe2)3", "ωB97M-V": 187.4, "PBE0-D3(BJ)": 200.1, "r²SCAN-D4": 193.4, "ωB97M(2)": 189.2, "CCSD(T)": 190.4}], "agreement": {"margin": 4.0, "all methods": {"on_each_member's_sign": {"agree": 3, "disagree": 0}, "on_each_pair's_order": {"agree": 3, "disagree": 0}}, "PBE0-D3(BJ) against ωB97M-V": {"on_each_member's_sign": {"agree": 3, "disagree": 0}, "on_each_pair's_order": {"agree": 3, "disagree": 0}, "mean_difference": 10.3, "mean_absolute_difference_as_percent_of_the_mean_size": 5.4, "mean_absolute_difference_in_changes_between_members_as_percent_of_their_mean_size": 39.2}, "r²SCAN-D4 against ωB97M-V": {"on_each_member's_sign": {"agree": 3, "disagree": 0}, "on_each_pair's_order": {"agree": 3, "disagree": 0}, "mean_difference": 3.27, "mean_absolute_difference_as_percent_of_the_mean_size": 2.8, "mean_absolute_difference_in_changes_between_members_as_percent_of_their_mean_size": 29.2}, "ωB97M(2) against ωB97M-V": {"on_each_member's_sign": {"agree": 3, "disagree": 0}, "on_each_pair's_order": {"agree": 3, "disagree": 0}, "mean_difference": 2.73, "mean_absolute_difference_as_percent_of_the_mean_size": 1.4, "mean_absolute_difference_in_changes_between_members_as_percent_of_their_mean_size": 5.6}, "CCSD(T) against ωB97M-V": {"on_each_member's_sign": {"agree": 3, "disagree": 0}, "on_each_pair's_order": {"agree": 3, "disagree": 0}, "mean_difference": 1.53, "mean_absolute_difference_as_percent_of_the_mean_size": 0.9, "mean_absolute_difference_in_changes_between_members_as_percent_of_their_mean_size": 9.9}}}]}